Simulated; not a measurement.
{"formula": "Ag2ICl2", "space_group": "Immm", "property": "optical response and colour of a metal", "method": {"name": "r²SCAN+rVV10", "program": "dft", "known_error": "In our tests on 21 metals, its reflectance near 633 nm missed the measured one by 4 percentage points in the median, but by 19 to 28 in copper, TiN and AuAl₂, and in an earlier test by 38 in VN."}, "notes": ["The spectrum is that of independent particles, without local fields or spin–orbit coupling. The free electrons' damping isn't calculated, but taken as 0.1 eV. The transitions between bands are smeared by 0.1 eV, and their lifetimes, which would smooth peaks and dips, are left out.", "The lowest plasmon is taken as the first energy at which ε₁ rises through zero with an ε₂ under 2, or under 5 if that zero is sharp. The strongest peak of energy loss can lie far higher."], "caution": "Some of these results are doubtful; see the notes after them.", "values": {"unscreened_plasma_energy_of_free_electrons_eV": 2.68, "least_unscreened_plasma_energy_over_polarisations_eV": 0.72, "polarisation_of_plasmon_and_onset": "along a", "lowest_plasmon_eV": 2.58, "interband_onset_eV": 0.44, "width_of_clear_window_above_plasmon_eV": 2.09, "reflectance_percent": {"450 nm": 8, "550 nm": 48, "633 nm": 57, "650 nm": 56}, "permittivity_at_633_nm": {"ε1": -3.7, "ε2": 1.6}, "dip_in_reflectance": {"wavelength_nm": 420, "reflectance_percent": 6}, "interband_ε2": {"0.5 eV": 1.0, "0.75 eV": 2.1, "1 eV": 5.4, "1.25 eV": 8.4, "1.5 eV": 11, "2 eV": 1.1, "3 eV": 0.19, "5 eV": 2.7}, "plasmonic_quality_−ε1/ε2_at_633_nm": 2.3, "colour_CIELAB": {"L*": 74, "a*": -3, "b*": 62, "C*": 62}, "sunlight_absorbed_by_an_opaque_piece_percent": 60, "daylight_through_a_10_nm_film_percent": 81, "width_of_hyperbolic_range_eV": 1.24, "absorption_of_a_small_sphere_in_water_um2_per_um3": {"400 to 700 nm": 27, "700 to 1350 nm": 5.8}, "mean_interband_ε2_from_800_to_2500_nm": 5.7}, "structure": {"cell": {"a": 3.836, "b": 5.74, "c": 11.841}, "sites": [["Ag", "4i", 0, 0, 0.1763], ["I", "2b", 0, 0.5, 0.5], ["Cl", "4j", 0.5, 0, 0.3195]], "relaxed_in": "r²SCAN+rVV10", "starting_structure": "a calculated one from the Alexandria database"}, "ground_state": {"method": "r²SCAN+rVV10", "program": "dft", "energy_above_hull_meV_per_atom": 31, "magnetic_order": "none"}, "notes_on_the_results": {"notes": ["A reflectance is a flat surface's at normal incidence, and the colour is that of its mirror reflection in daylight. They and ε are means over polarisations. The film is free-standing, and the sunlight is AM1.5G. The sphere is far smaller than the wavelength, and a value for a range is a mean over photon energy. The dip is the lowest clear local minimum from 390 to 750 nm, and its place is only rough.", "The crystal is so anisotropic that the film is calculated from the whole tensor of ε, and not from its mean. The film's value is the daylight that passes through flat grains which are much wider than the wavelength, averaged over all their orientations, for unpolarised light that falls face on. A single crystal 10 nm thick would pass 66 to 92%, depending on its orientation. A film whose grains are far smaller than its thickness would pass 78%, by Bruggeman's effective medium. We haven't tested either model of the grains against a measured film, and grains of a size between them can give a value outside both.", "The free electrons' plasma energy is 2.68 eV (4.5 along a, 0.8 along b and 0.7 along c). The plasmon is given for light polarised along a, where the crystal conducts best. With the transitions between bands, the lowest plasmon lies at 2.58 eV, where that polarisation's ε₁ rises through zero and ε₂, with the free electrons' part, is 0.84. By axis, the lowest plasmons are: 2.58 eV along a, 0.35 eV along b and 2.54 eV (a zero at 0.18 eV is too damped) along c.", "Up to 8 eV, the mean ε₂ of the transitions between bands has local peaks of 12 at 1.6 eV and 5.3 at 6.1 eV. For light polarised along a, the ε₂ of the transitions between bands first reaches 1 at 0.44 eV. It stays under 1 from the plasmon up to 4.67 eV, which is a clear window of 2.09 eV.", "At 633 nm, by axis, ε is −3.9 + 1.4i along a, 3.7 + 0.27i along b and −11 + 3.1i along c. Depending on the polarisation, it reflects 75% along a, 10% along b and 86% along c, a contrast of 76 points.", "Between 0.5 and 5 eV, a small sphere of it in water absorbs with its most prominent peak at 2.16 eV, where its cross-section for each volume is 93 μm² per μm³ and ε is −3.6 + 1.2i for the polarisation that absorbs most. The sphere's plasmon needs ε₁ near −3.5 and a small ε₂.", "From 1.21 eV to 2.45 eV the crystal is hyperbolic: ε₁ is negative for one polarisation and positive for another, and in both larger in size than ε₂. The loss matters least at 2.04 eV, where ε is −3.2 + 1.2i along a, 3.8 + 0.24i along b and −6.7 + 1.5i along c. Its lower end is set by the negative ε₁, and just beyond it ε is −16 + 16i along a. Its upper end is set by the negative ε₁, and just beyond it ε is −0.61 + 0.64i along c. The next widest such range is from 0.30 to 0.93 eV.", "r²SCAN+rVV10 puts the filled d bands of Ag too high, so any transitions from them begin too low, in a true metal by some tenths of an eV. Its free electrons move almost only along one direction. Such a metal often opens a gap by a Peierls distortion, which needs a larger cell or less symmetry than the relaxation allows.", "The remaining notes are on the crystal's structure and ground state.", "By the formula's charges, there are holes on its Ag or its anions, which r²SCAN+rVV10 may spread too far. So the real crystal may have moments or a gap, as most other salts with such holes do in our calculations."]}, "run_times": {"this_property": ["r²SCAN+rVV10 single point with independent-particle optics (5 atoms, 480 k-points, 240-point k-mesh for the optics, 72 bands, k·p interpolation between the k-points): 51 s on 4 vCPUs (Intel Xeon)."]}}